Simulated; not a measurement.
{"series": "Responses to fields and strains: Zn0.67Mg0.33O with n Ti on cation sites and n cation vacancies, in a cell of 48 formula units, stress-free", "what_changes": "the number n", "about": "These values are gathered from the members' own records, and the series may have further members that aren't given here. A pair of members is compared in the methods that have both. The methods disagree on it if two put it in opposite orders, each by more than any stated margin, and it's otherwise too close to tell if one is within that margin. Signs are counted likewise. A percentage is null where the mean size is within the margin. Agreement between methods doesn't show that they're right.", "quantities": [{"quantity": "the wurtzite phase's static permittivity along c", "methods_and_checks": ["DFT, for one domain at 0 K, from structures that the learned potential PET-MAD proposed. Each functional has its own relaxations. Against measurements, the static permittivity of stress-free cells in r²SCAN+rVV10 had errors of +12 to +18% (2 values) in ZnO and its alloys."], "members": [{"member": "n = 0 (Zn32Mg16O48)", "r²SCAN+rVV10": 8.22, "r²SCAN": 8.32, "PBEsol": 9.02, "LDA": 8.49, "HSE06": 8.06}, {"member": "n = 1 (Zn30Mg16TiO48)", "r²SCAN+rVV10": 8.76, "r²SCAN": 8.82, "PBEsol": 9.52, "LDA": 9.03, "HSE06": 8.54}, {"member": "n = 2 (Zn28Mg16Ti2O48)", "note": "Its own record lists a doubt. In r²SCAN+rVV10 the wurtzite cell would deform if it were wholly free, so its permittivity is only that of a held cell.", "LDA": 14.45}]}, {"quantity": "the wurtzite phase's e33, in C/m²", "methods_and_checks": ["DFT, for one domain at 0 K, from structures that the learned potential PET-MAD proposed. Each functional has its own relaxations. Against measurements, the constants e of stress-free cells in r²SCAN+rVV10 had errors of +9 to +43% (3 values) in ZnO and its alloys."], "members": [{"member": "n = 0 (Zn32Mg16O48)", "r²SCAN+rVV10": 1.45, "r²SCAN": 1.39, "PBEsol": 1.38, "LDA": 1.45, "HSE06": 1.31}, {"member": "n = 1 (Zn30Mg16TiO48)", "r²SCAN+rVV10": 1.49, "r²SCAN": 1.4, "PBEsol": 1.4, "LDA": 1.51, "HSE06": 1.27}, {"member": "n = 2 (Zn28Mg16Ti2O48)", "note": "No value in r²SCAN+rVV10. It's unstable against some strain, so nothing that rests on its stiffness is given. Its own record lists a doubt. In r²SCAN+rVV10 the wurtzite cell would deform if it were wholly free.", "LDA": 2.03}], "agreement": {"margin": 0.015, "all methods": {"on_each_member's_sign": {"agree": 2, "disagree": 0}, "on_each_pair's_order": {"agree": 0, "disagree": 1}}, "r²SCAN+rVV10 against LDA": {"on_each_member's_sign": {"agree": 2, "disagree": 0}, "on_each_pair's_order": {"agree": 1, "disagree": 0}, "mean_difference": -0.01, "mean_absolute_difference_as_percent_of_the_mean_size": 0.7, "mean_absolute_difference_in_changes_between_members_as_percent_of_their_mean_size": 33.3}, "r²SCAN against LDA": {"on_each_member's_sign": {"agree": 2, "disagree": 0}, "on_each_pair's_order": {"agree": 0, "disagree": 0, "too_close_to_tell": 1}, "mean_difference": -0.085, "mean_absolute_difference_as_percent_of_the_mean_size": 5.7, "mean_absolute_difference_in_changes_between_members_as_percent_of_their_mean_size": 83.3}, "PBEsol against LDA": {"on_each_member's_sign": {"agree": 2, "disagree": 0}, "on_each_pair's_order": {"agree": 1, "disagree": 0}, "mean_difference": -0.09, "mean_absolute_difference_as_percent_of_the_mean_size": 6.1, "mean_absolute_difference_in_changes_between_members_as_percent_of_their_mean_size": 66.7}, "HSE06 against LDA": {"on_each_member's_sign": {"agree": 2, "disagree": 0}, "on_each_pair's_order": {"agree": 0, "disagree": 1}, "mean_difference": -0.19, "mean_absolute_difference_as_percent_of_the_mean_size": 12.8, "mean_absolute_difference_in_changes_between_members_as_percent_of_their_mean_size": 166.7}}}, {"quantity": "the wurtzite phase's d33 with its plane clamped, in pm/V", "methods_and_checks": ["DFT, for one domain at 0 K, from structures that the learned potential PET-MAD proposed. Each functional has its own relaxations. Against measurements, the constants d of stress-free cells in r²SCAN+rVV10 had errors of +71 to +122% (2 values) in ZnO and its alloys."], "members": [{"member": "n = 0 (Zn32Mg16O48)", "r²SCAN+rVV10": 7.35, "r²SCAN": 7.04, "PBEsol": 7.26, "LDA": 7.02, "HSE06": 6.65}, {"member": "n = 1 (Zn30Mg16TiO48)", "r²SCAN+rVV10": 8.96, "r²SCAN": 8.32, "PBEsol": 8.64, "LDA": 8.66, "HSE06": 7.5}, {"member": "n = 2 (Zn28Mg16Ti2O48)", "note": "No value in r²SCAN+rVV10. It's unstable against some strain, so nothing that rests on its stiffness is given. Its own record lists a doubt. In r²SCAN+rVV10 the wurtzite cell would deform if it were wholly free.", "LDA": 16.18}], "agreement": {"margin": 0.05, "all methods": {"on_each_member's_sign": {"agree": 2, "disagree": 0}, "on_each_pair's_order": {"agree": 1, "disagree": 0}}, "r²SCAN+rVV10 against LDA": {"on_each_member's_sign": {"agree": 2, "disagree": 0}, "on_each_pair's_order": {"agree": 1, "disagree": 0}, "mean_difference": 0.315, "mean_absolute_difference_as_percent_of_the_mean_size": 4.0, "mean_absolute_difference_in_changes_between_members_as_percent_of_their_mean_size": 1.8}, "r²SCAN against LDA": {"on_each_member's_sign": {"agree": 2, "disagree": 0}, "on_each_pair's_order": {"agree": 1, "disagree": 0}, "mean_difference": -0.16, "mean_absolute_difference_as_percent_of_the_mean_size": 2.3, "mean_absolute_difference_in_changes_between_members_as_percent_of_their_mean_size": 22.0}, "PBEsol against LDA": {"on_each_member's_sign": {"agree": 2, "disagree": 0}, "on_each_pair's_order": {"agree": 1, "disagree": 0}, "mean_difference": 0.11, "mean_absolute_difference_as_percent_of_the_mean_size": 1.7, "mean_absolute_difference_in_changes_between_members_as_percent_of_their_mean_size": 15.9}, "HSE06 against LDA": {"on_each_member's_sign": {"agree": 2, "disagree": 0}, "on_each_pair's_order": {"agree": 1, "disagree": 0}, "mean_difference": -0.765, "mean_absolute_difference_as_percent_of_the_mean_size": 9.8, "mean_absolute_difference_in_changes_between_members_as_percent_of_their_mean_size": 48.2}}}, {"quantity": "the wurtzite phase's thickness coupling kt², in %", "methods_and_checks": ["DFT, for one domain at 0 K, from structures that the learned potential PET-MAD proposed. Each functional has its own relaxations. This quantity wasn't checked against measurements in ZnO."], "members": [{"member": "n = 0 (Zn32Mg16O48)", "r²SCAN+rVV10": 12.8, "r²SCAN": 11.7, "PBEsol": 11.2, "LDA": 11.9, "HSE06": 10.9}, {"member": "n = 1 (Zn30Mg16TiO48)", "r²SCAN+rVV10": 14.7, "r²SCAN": 13.0, "PBEsol": 12.6, "LDA": 14.1, "HSE06": 11.2}, {"member": "n = 2 (Zn28Mg16Ti2O48)", "note": "No value in r²SCAN+rVV10. It's unstable against some strain, so nothing that rests on its stiffness is given. Its own record lists a doubt. In r²SCAN+rVV10 the wurtzite cell would deform if it were wholly free.", "LDA": 20.4}], "agreement": {"margin": 0.15, "all methods": {"on_each_member's_sign": {"agree": 2, "disagree": 0}, "on_each_pair's_order": {"agree": 1, "disagree": 0}}, "r²SCAN+rVV10 against LDA": {"on_each_member's_sign": {"agree": 2, "disagree": 0}, "on_each_pair's_order": {"agree": 1, "disagree": 0}, "mean_difference": 0.75, "mean_absolute_difference_as_percent_of_the_mean_size": 5.8, "mean_absolute_difference_in_changes_between_members_as_percent_of_their_mean_size": 13.6}, "r²SCAN against LDA": {"on_each_member's_sign": {"agree": 2, "disagree": 0}, "on_each_pair's_order": {"agree": 1, "disagree": 0}, "mean_difference": -0.65, "mean_absolute_difference_as_percent_of_the_mean_size": 5.0, "mean_absolute_difference_in_changes_between_members_as_percent_of_their_mean_size": 40.9}, "PBEsol against LDA": {"on_each_member's_sign": {"agree": 2, "disagree": 0}, "on_each_pair's_order": {"agree": 1, "disagree": 0}, "mean_difference": -1.1, "mean_absolute_difference_as_percent_of_the_mean_size": 8.5, "mean_absolute_difference_in_changes_between_members_as_percent_of_their_mean_size": 36.4}, "HSE06 against LDA": {"on_each_member's_sign": {"agree": 2, "disagree": 0}, "on_each_pair's_order": {"agree": 1, "disagree": 0}, "mean_difference": -1.95, "mean_absolute_difference_as_percent_of_the_mean_size": 15.0, "mean_absolute_difference_in_changes_between_members_as_percent_of_their_mean_size": 86.4}}}, {"quantity": "the wurtzite phase's C33, in GPa", "methods_and_checks": ["DFT, for one domain at 0 K, from structures that the learned potential PET-MAD proposed. Each functional has its own relaxations. Against measurements, the stiffness of stress-free cells in r²SCAN+rVV10 had errors of −19 to +14% (5 values) in ZnO and its alloys."], "members": [{"member": "n = 0 (Zn32Mg16O48)", "r²SCAN+rVV10": 197.0, "r²SCAN": 197.0, "PBEsol": 190.0, "LDA": 206.0, "HSE06": 198.0}, {"member": "n = 1 (Zn30Mg16TiO48)", "r²SCAN+rVV10": 167.0, "r²SCAN": 168.0, "PBEsol": 162.0, "LDA": 175.0, "HSE06": 169.0}, {"member": "n = 2 (Zn28Mg16Ti2O48)", "note": "No value in r²SCAN+rVV10. It's unstable against some strain, so nothing that rests on its stiffness is given. Its own record lists a doubt. In r²SCAN+rVV10 the wurtzite cell would deform if it were wholly free.", "LDA": 126.0}], "agreement": {"margin": 1.5, "all methods": {"on_each_member's_sign": {"agree": 2, "disagree": 0}, "on_each_pair's_order": {"agree": 1, "disagree": 0}}, "r²SCAN+rVV10 against LDA": {"on_each_member's_sign": {"agree": 2, "disagree": 0}, "on_each_pair's_order": {"agree": 1, "disagree": 0}, "mean_difference": -8.5, "mean_absolute_difference_as_percent_of_the_mean_size": 4.5, "mean_absolute_difference_in_changes_between_members_as_percent_of_their_mean_size": 3.2}, "r²SCAN against LDA": {"on_each_member's_sign": {"agree": 2, "disagree": 0}, "on_each_pair's_order": {"agree": 1, "disagree": 0}, "mean_difference": -8.0, "mean_absolute_difference_as_percent_of_the_mean_size": 4.2, "mean_absolute_difference_in_changes_between_members_as_percent_of_their_mean_size": 6.5}, "PBEsol against LDA": {"on_each_member's_sign": {"agree": 2, "disagree": 0}, "on_each_pair's_order": {"agree": 1, "disagree": 0}, "mean_difference": -14.5, "mean_absolute_difference_as_percent_of_the_mean_size": 7.6, "mean_absolute_difference_in_changes_between_members_as_percent_of_their_mean_size": 9.7}, "HSE06 against LDA": {"on_each_member's_sign": {"agree": 2, "disagree": 0}, "on_each_pair's_order": {"agree": 1, "disagree": 0}, "mean_difference": -7.0, "mean_absolute_difference_as_percent_of_the_mean_size": 3.7, "mean_absolute_difference_in_changes_between_members_as_percent_of_their_mean_size": 6.5}}}]}